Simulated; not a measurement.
{"material": "AlN with Zn on 8.33% of the cation sites and V on 4.17% of the cation sites, stress-free", "series": ["AlN with 4 X on cation sites and 2 V on cation sites, in a cell of 48 formula units, stress-free: the element X changes", "AlN with 4 Zn on cation sites and 2 X on cation sites, in a cell of 48 formula units, stress-free: the element X changes", "AlN with 2n Zn on cation sites and n V on cation sites, in a cell of 48 formula units, stress-free: the number n changes"], "method": "Plane-wave PAW DFT in our DFT code, with static nuclei, in a neutral periodic cell of 48 formula units, Al42Zn4V2N48. Structures were searched with the learned potential PET-MAD, which also proposed the steps, and relaxed on r²SCAN+rVV10's forces at the k-point (¼, ¼, ¼). Values in r²SCAN, PBEsol and LDA are each relaxed again in that functional, on its own lattice, and HSE06's are single points on the r²SCAN+rVV10 structures. Energies, gaps and charges are taken on four k-points that include Γ, after a search for lower electronic states, which also tries spin in the main method, and in the others if the gap is narrow. A gap is between the last filled and the first empty level there, a defect's included. The smooth cutoff is centred at 570 eV, or 510 eV in HSE06. The cell's size and c/a are free, and it keeps its hexagonal shape. The cations are in one fixed quasi-random arrangement. Coordinations are Hoppe's effective ones, with their weighted bond lengths. The dopants' and vacancies' sites aren't searched again in the reversed state, so it can differ in energy. Uniform reversal is a climbing elastic band on which the columns of atoms along c are held in step. The atoms are otherwise free. A barrier is its top over the starting state. That top wasn't tested for a second unstable direction, so a lower way may lie beside it. The polarisation is half the charge that a reversal moves along c, by Berry phases. Those phases, and the images' and the reversed state's energies, are at (¼, ¼, ¼). The steepest slope is the field along c at which the band's own path would run downhill throughout. Nothing is relaxed in a field, so it only estimates the intrinsic coercive field. Real films switch by nuclei and moving walls, at lower fields. The free path holds no atoms, and its barrier depends on the cell's size. It was searched with PET-MAD, on which its way between the saddles rests. The other methods have only the saddle that is highest in the main one.", "known_errors": ["The checks against measurements give mean differences, for r²SCAN+rVV10 unless another method is named. Our marks were set beforehand. A value's is in brackets, and changes between compositions or stresses have to be within 50% of their size, with 80% going the right way.", "The polarisation, against the remanent one of AlScN, AlBN, AlYN, AlGdN, GaScN and ZnMgO films: 7% off on 15 values (mark 10%); the changes are 37% off; 6 of 6 go the right way. This met our marks.", "The steepest slope of a uniform reversal's energy against its polarisation, in stress-free cells, against alloy films' coercive fields: 4.0 times as large on 9 values (mark 50%). This missed our marks. In clamped AlScN it's 6 times. Films switch by nuclei and moving walls.", "That slope's relative changes, against those of coercive fields: the changes are 39% off; 12 of 14 go the right way. This met our marks.", "Barriers have no measured values. Other dopants weren't checked, nor the effects of vacancies.", "VASP's r²SCAN+rVV10 differs by 1% on 6 barriers (of 228 meV per formula unit on average).", "In undoped crystals, on 24 barriers (of 409 meV per formula unit on average), the differences from the RPA are 3% for r²SCAN+rVV10, 4% for r²SCAN, 8% for PBEsol, 4% for LDA and 2% for HSE06.", "The free path is searched twice, the second time harder, and the lower sound one is kept. ", "Our DFT code warns that the Berry phases' mesh is coarse, but 2×2×4 k-points changed 7 polarisations by 0.2% at most.", "Another quasi-random arrangement of the dopants changed 12 uniform barriers by 4% on average, and 19 meV per formula unit at most."], "starting_state": {"r²SCAN+rVV10": {"a_A": 3.119, "c_A": 4.998, "c_over_a": 1.603, "mean_u": 0.3815, "least_and_most_buckling_of_a_column_A": [0.5, 0.64], "volume_per_cation_site_A3": 21.05, "by_element": {"Al": {"coordination": 4.0, "bond_A": 1.888, "bader_charge_e": 2.5}, "Zn": {"coordination": 3.9, "bond_A": 2.014, "bader_charge_e": 1.1}, "V": {"coordination": 3.9, "bond_A": 1.817, "bader_charge_e": 2.0}, "N": {"coordination": 3.9, "bond_A": 1.891, "bader_charge_e": -2.36}}}, "gap_eV": {"r²SCAN+rVV10": 1.73, "HSE06": 2.75}}, "uniform_reversal": {"by the layered hexagonal structure": {"motion": "Each buckled layer flattens, and buckles the other way.", "barrier_meV_per_formula_unit": {"r²SCAN+rVV10": 215.5, "r²SCAN": 224.9, "PBEsol": 184.0, "LDA": 182.7, "HSE06": 216.2}, "polarisation_uC_per_cm2": {"r²SCAN+rVV10": 133.8, "r²SCAN": 133.5, "PBEsol": 132.8, "LDA": 135.0}, "steepest_slope_as_a_field_there_and_back_MV_per_cm": {"r²SCAN+rVV10": [29.0, 28.8], "r²SCAN": [29.8, 29.9], "PBEsol": [25.1, 24.9], "LDA": [25.5, 25.3]}, "reversed_state's_energy_meV_per_formula_unit": {"r²SCAN+rVV10": 4.1, "r²SCAN": 4.1, "PBEsol": 3.7, "LDA": 3.7}, "r²SCAN+rVV10": {"anions'_mean_travel_against_the_cations_A": 1.186, "effective_charge_of_an_anion_over_that_travel_e": -2.96, "images": {"charge_switched_uC_per_cm2": [0.0, 8.0, 21.2, 41.3, 70.2, 108.0, 134.6, 162.2, 198.9, 226.8, 246.4, 259.4, 267.6], "energy_meV_per_formula_unit": [0.0, 16.9, 66.2, 134.4, 193.6, 214.1, 212.8, 215.5, 194.6, 136.0, 69.3, 21.2, 4.1], "largest_force_left_eV_per_A": 0.08}}, "top": {"r²SCAN+rVV10": {"a_A": 3.282, "c_A": 4.261, "c_over_a": 1.298, "mean_u": 0.5236, "least_and_most_buckling_of_a_column_A": [-0.12, -0.09], "volume_per_cation_site_A3": 19.87, "by_element": {"Al": {"coordination": 4.4, "bond_A": 1.93, "bader_charge_e": 2.52}, "Zn": {"coordination": 4.3, "bond_A": 2.045, "bader_charge_e": 1.16}, "V": {"coordination": 4.0, "bond_A": 1.857, "bader_charge_e": 2.01}, "N": {"coordination": 4.3, "bond_A": 1.933, "bader_charge_e": -2.39}}}, "gap_eV": {"r²SCAN+rVV10": 0.62, "HSE06": 1.52}}}}, "lowest_free_path_found": {"search": "PET-MAD relaxed 10 paths, towards 1 reversed state. The one that was kept, by its r²SCAN+rVV10 top, began as the route by the layered hexagonal structure, taken by single columns. It has 21 high summits in PET-MAD, of which r²SCAN+rVV10 refined 1.", "barrier_meV_per_formula_unit": {"r²SCAN+rVV10": 87.9, "r²SCAN": 84.4, "PBEsol": 85.3, "LDA": 88.7, "HSE06": 84.3}, "r²SCAN+rVV10": {"barrier_eV_per_cell": 4.22, "barrier_over_the_lowest_uniform_one": 0.41, "columns_at_the_top": {"under a fifth of the way": 7, "on their way": 1, "over four fifths of the way": 16}}, "top": {"r²SCAN+rVV10": {"a_A": 3.132, "c_A": 5.048, "c_over_a": 1.612, "mean_u": 0.5446, "least_and_most_buckling_of_a_column_A": [-0.65, 0.65], "volume_per_cation_site_A3": 21.44, "by_element": {"Al": {"coordination": 3.9, "bond_A": 1.884, "bader_charge_e": 2.5}, "Zn": {"coordination": 3.9, "bond_A": 2.009, "bader_charge_e": 1.11}, "V": {"coordination": 3.9, "bond_A": 1.817, "bader_charge_e": 2.0}, "N": {"coordination": 3.9, "bond_A": 1.887, "bader_charge_e": -2.36}}}, "gap_eV": {"r²SCAN+rVV10": 1.44, "HSE06": 2.4}}}, "changes": {"from": "AlN, stress-free", "the barrier to uniform reversal by the layered hexagonal structure, in meV per formula unit": {"r²SCAN+rVV10": -10.7, "r²SCAN": -9.9, "PBEsol": -10.5, "LDA": -11.4, "HSE06": -7.4, "methods_agree_on_the_sign": "yes"}, "the barrier on the lowest free path found, in meV per formula unit": {"r²SCAN+rVV10": -7.1, "r²SCAN": -7.0, "PBEsol": -7.2, "LDA": -7.3, "HSE06": -7.7, "methods_agree_on_the_sign": "yes"}, "the polarisation that reverses by the layered hexagonal structure, in μC/cm²": {"r²SCAN+rVV10": -1.2, "r²SCAN": -1.2, "PBEsol": -1.0, "LDA": -1.0, "methods_agree_on_the_sign": "yes"}}, "r²SCAN+rVV10_structure_at_the_top_by_the_layered_hexagonal_structure": {"cell_A": [[9.845, 0.0, 0.0], [0.0, 11.368, 0.0], [0.0, 0.0, 8.521]], "fractional_positions": {"Al": "0.0001 0.0002 0.9650; 0.1678 0.2489 0.9643; 0.0006 0.1661 0.2134; 0.1664 0.4155 0.2144; 0.9998 0.0008 0.4647; 0.1651 0.2500 0.4648; 0.9992 0.1670 0.7157; 0.1599 0.4146 0.7146; 0.9988 0.4986 0.9693; 0.1668 0.7515 0.9740; 0.0019 0.6652 0.2125; 0.1675 0.9186 0.2152; 0.9979 0.4984 0.4592; 0.1633 0.7511 0.4568; 0.9986 0.6627 0.7170; 0.1676 0.9201 0.7143; 0.3338 0.0015 0.9687; 0.4996 0.2504 0.9617; 0.3336 0.1674 0.2180; 0.4979 0.4143 0.2198; 0.5025 0.2490 0.4657; 0.3329 0.1655 0.7099; 0.3345 0.4994 0.9750; 0.5003 0.7526 0.9621; 0.3323 0.6642 0.2158; 0.4997 0.9195 0.2187; 0.5022 0.7517 0.4695; 0.4985 0.9217 0.7099; 0.6666 0.9995 0.9655; 0.8325 0.2492 0.9685; 0.6656 0.1654 0.2122; 0.6685 0.0008 0.4636; 0.8331 0.2497 0.4600; 0.6676 0.1663 0.7161; 0.8358 0.4147 0.7171; 0.6651 0.4984 0.9463; 0.8350 0.7523 0.9590; 0.8337 0.9192 0.2159; 0.6704 0.4997 0.4815; 0.8361 0.7519 0.4716; 0.6694 0.6691 0.7118; 0.8339 0.9194 0.7133", "Zn": "0.3315 0.0010 0.4606; 0.4961 0.4152 0.7039; 0.3332 0.4947 0.4551; 0.8339 0.4147 0.2110", "V": "0.3285 0.6655 0.7135; 0.6666 0.6658 0.2173", "N": "0.0012 0.9989 0.2256; 0.1653 0.2504 0.2252; 0.9996 0.1655 0.4768; 0.1578 0.4138 0.4807; 0.9990 0.9998 0.7278; 0.1661 0.2487 0.7275; 0.0005 0.1658 0.9760; 0.1666 0.4159 0.9725; 0.0080 0.5045 0.2224; 0.1682 0.7497 0.2244; 0.0000 0.6667 0.4779; 0.1569 0.9110 0.4802; 0.9990 0.5011 0.7309; 0.1684 0.7461 0.7299; 0.9995 0.6690 0.9754; 0.1642 0.9147 0.9738; 0.3330 0.9988 0.2111; 0.5014 0.2477 0.2246; 0.3329 0.1752 0.4736; 0.5119 0.4147 0.4575; 0.3334 0.9992 0.7392; 0.4998 0.2428 0.7267; 0.3333 0.1686 0.9788; 0.5036 0.4185 0.9879; 0.3309 0.5016 0.2120; 0.5009 0.7463 0.2279; 0.3333 0.6759 0.4821; 0.5090 0.9125 0.4749; 0.3209 0.5124 0.7399; 0.4994 0.7485 0.7258; 0.3357 0.6712 0.9746; 0.5026 0.9141 0.9785; 0.6668 0.9987 0.2255; 0.8327 0.2409 0.2247; 0.6682 0.1649 0.4773; 0.8337 0.4165 0.4851; 0.6677 0.9982 0.7273; 0.8336 0.2484 0.7281; 0.6662 0.1649 0.9749; 0.8297 0.4174 0.9650; 0.6606 0.5150 0.2291; 0.8329 0.7474 0.2278; 0.6685 0.6696 0.4751; 0.8341 0.9163 0.4736; 0.6726 0.5079 0.7218; 0.8341 0.7519 0.7252; 0.6672 0.6688 0.9785; 0.8337 0.9155 0.9795"}}, "run_times": ["one route's r²SCAN+rVV10 relaxations and elastic bands in our DFT code, with starts and steps from PET-MAD (96 atoms): 507 s on 8 vCPUs (AMD EPYC).", "a search for paths with PET-MAD, and its r²SCAN+rVV10 saddles in our DFT code, 2 runs (96 atoms): 2,501 to 10,158 s each on 16 vCPUs (AMD EPYC, Intel Xeon).", "r²SCAN+rVV10 single points in our DFT code, with a search for lower electronic states and Bader charges (96 atoms): 864 s on 8 vCPUs (Intel Xeon).", "the phases, bands and saddle relaxed again in r²SCAN, in our DFT code, with steps from PET-MAD (96 atoms): 1,159 s on 8 vCPUs (Intel Xeon).", "r²SCAN single points in our DFT code, with a search for lower electronic states (96 atoms): 1,025 s on 8 vCPUs (Intel Xeon).", "the phases, bands and saddle relaxed again in PBEsol, in our DFT code, with steps from PET-MAD (96 atoms): 436 s on 8 vCPUs (Intel Xeon).", "PBEsol single points in our DFT code, with a search for lower electronic states (96 atoms): 220 s on 8 vCPUs (AMD EPYC).", "the phases, bands and saddle relaxed again in LDA, in our DFT code, with steps from PET-MAD (96 atoms): 393 s on 8 vCPUs (Intel Xeon).", "LDA single points in our DFT code, with a search for lower electronic states (96 atoms): 275 s on 8 vCPUs (AMD EPYC).", "HSE06 single points in our DFT code, with a search for lower electronic states (96 atoms): 93 s on one H100.", "r²SCAN+rVV10 single points in our DFT code, with a search for lower electronic states and Berry phases (96 atoms): 430 s on 8 vCPUs (Intel Xeon).", "r²SCAN single points in our DFT code, with a search for lower electronic states and Berry phases (96 atoms): 495 s on 8 vCPUs (Intel Xeon).", "PBEsol single points in our DFT code, with a search for lower electronic states and Berry phases (96 atoms): 170 s on 8 vCPUs (Intel Xeon).", "LDA single points in our DFT code, with a search for lower electronic states and Berry phases (96 atoms): 81 s on 8 vCPUs (AMD EPYC)."]}